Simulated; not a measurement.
{"formula": "Ba2PdPtCu6", "space_group": "R-3m", "property": "plasma frequency and Fermi velocity", "method": {"name": "r²SCAN", "program": "The DFT code and BoltzTraP2 26.3.1", "known_error": "In our tests on 28 metals, its plasma frequencies missed the measured ones by 13% in the median and were mostly too high, most of all in the magnets Fe and FeSn, at 1.7 and 2.6 times the measured."}, "notes": ["BoltzTraP2 interpolated the bands from 12364 irreducible k-points. The sums over the Fermi surface are at 300 K, without spin–orbit coupling. The plasma frequency is Drude's, unscreened. All electrons are taken to have one mean free path λ, which isn't calculated. Correlations that make electrons heavier are left out."], "caution": "Some of these results are doubtful; see the notes after them.", "values": {"plasma_frequency_eV": 0.86, "rms_fermi_velocity_1e5_m_per_s": 2.82, "resistivity_times_mean_free_path_1e-16_ohm_m2": 208, "lowest_plasma_frequency_eV": 0.63, "highest_plasma_frequency_eV": 0.96, "resistivity_times_mean_free_path_along_best_axis_1e-16_ohm_m2": 173, "resistivity_times_mean_free_path_along_worst_axis_1e-16_ohm_m2": 347}, "structure": {"cell": {"a": 6.534, "c": 16.319}, "sites": [["Ba", "6c", 0, 0, 0.3025], ["Pd", "3a", 0, 0, 0], ["Pt", "3b", 0, 0, 0.5], ["Cu", "18h", 0.1242, 0.8758, 0.1281]], "relaxed_in": "r²SCAN", "starting_structure": "a calculated one from the Alexandria database"}, "ground_state": {"method": "r²SCAN", "program": "dft", "energy_above_hull_meV_per_atom": 96, "magnetic_order": "none"}, "notes_on_the_results": {"notes": ["The plasma frequency is 0.96 eV in the ab plane and 0.63 along c, with a root mean square of 0.86. On their own k-mesh, these sums have 0.072 states per eV and atom at the Fermi level.", "The resistivity times λ is 173 × 10⁻¹⁶ Ω m² in the ab plane and 347 along c, with a harmonic mean of 208.", "In this method it has few carriers, whose number rests on a slight overlap of the bands, so these figures are only rough.", "The remaining notes are on the crystal's structure and ground state.", "The crystal's relaxation began in space group R-3 with 10 atoms in the primitive cell, and ended within 0.03 Å of the higher symmetry of space group R-3m.", "Started from a learned potential's guess instead, DFT relaxes the crystal into another form, with space group R-3 and 19.40 Å³ per atom, which is 6 meV per atom lower, and which the energy above the hull doesn't count.", "The ground state's bands, in r²SCAN, touch or overlap only slightly, and that functional can close a real gap."]}, "run_times": {"this_property": ["r²SCAN single point with band energies (10 atoms, 5×5×5 k-mesh, bands at 60 k-points): 30 s on 4 vCPUs (Intel Xeon).", "r²SCAN single point with band energies, 28 runs (10 atoms, 5×5×5 k-mesh): from 7 s (bands at 320 k-points) to 44 s (bands at 883 k-points) on 16 vCPUs, summing to 11 min.", "BoltzTraP2, band interpolation and Boltzmann transport, 4 runs (10 atoms, 3 bands): from 2 s (60 irreducible k-points) to 8 s (1,342 irreducible k-points) on 4 vCPUs (Intel Xeon), summing to 16 s.", "BoltzTraP2, band interpolation and Boltzmann transport, 2 runs (10 atoms, 3 bands): 39 s (4,075 irreducible k-points) and 7.2 min (12,364 irreducible k-points) on 32 vCPUs.", "Together these used 7.1 vCPU-hours."]}}